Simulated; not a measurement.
{"formula": "BaSb2B2O7", "space_group": "R32", "property": "point defect", "of": {"defect": "Co on Sb's site"}, "method": {"name": "HSE06 supercell at one k-point, with the atoms held where r²SCAN left them after a search in PBEsol, and corrected for its size", "program": "VASP 6.6.1, with our DFT code for the band gap and the permittivities, and pydefect 0.10.1 for the correction", "known_error": "Twelve levels of V to Ni in five semiconductors, none an oxide or halide, lay 0.2 eV too near the valence band on average and up to 0.75."}, "notes": ["Charges from +2 to −2 were calculated, in a supercell of 72 atoms whose images lie 10.2 Å apart. There, at one mean-value k-point, away from Γ, VASP relaxed 25 defect structures with PBEsol, and then, with r²SCAN, the best at each charge that the defect held. A relaxation stops, often at its first step in the second functional, once it is predicted to gain under 4 meV more in the first or 8 meV in the second, and that gain is counted. One that runs out of steps may have up to 50 meV left. The size correction (after Kumagai and Oba) uses a static permittivity of 12.1 to 14.1 by axis.", "Where Co has a partly filled d or f shell, its levels are less sure, since its structures and spins come from semilocal functionals, and a hybrid too can misplace such a shell.", "An electron that might trap itself beside it wasn't sought. Only the nearest neighbours are listed, so longer bonds may be left out.", "The remaining notes are on the crystal's structure and ground state.", "The gap in r²SCAN is typically 20 to 30% too narrow, by our tests."], "caution": "Some of these results are doubtful; see the notes after them.", "values": {"host_band_gap_eV": 3.59, "stable_charges": [0, -1], "transition_levels": [{"charges": "0/-1", "above_valence_band_eV": 1.81, "below_conduction_band_eV": 1.77}]}, "structure": {"cell": {"a": 5.102, "c": 22.035}, "sites": [["Ba", "3a", 0, 0, 0], ["Sb", "6c", 0, 0, 0.209], ["B", "6c", 0, 0, 0.4337], ["O", "3b", 0, 0, 0.5], ["O", "18f", 0.0282, 0.5672, 0.0749]], "relaxed_in": "r²SCAN", "starting_structure": "a calculated one, made by putting other elements into a structure from the Materials Project or the Crystallography Open Database and relaxing it with the learned potential PET-OMat"}, "ground_state": {"method": "r²SCAN", "program": "our DFT code", "energy_above_hull_meV_per_atom": 8, "magnetic_order": "none"}, "notes_on_the_results": {"notes": ["VASP then ran HSE06 on five of the defect's structures and on the perfect cell, with the atoms held. Those are the states that were stable in r²SCAN or might become so, with any other spin that lay lowest in PBEsol but that neither of the two could hold, and the hybrid hasn't tested any other charge. The valence-band top is the perfect cell's highest level, moved by r²SCAN's step from its k-point to the true top, and the gap of 3.6 eV is HSE06's by our DFT code. These values leave out spin–orbit coupling, which hardly changes the ground state's gap.", "As the Fermi level rises through the gap, the defect's charge goes from 0 to −1. (0/−1) lies 1.81 eV above the valence-band top and 1.77 eV below the conduction-band bottom. No positive state was found to be stable in the gap.", "Counting from the valence-band top, the study from r²SCAN's energies, in the same gap, has (+1/0) at 0.16 eV; (0/−1) at 2.17 eV.", "At a charge of 0, with four unpaired electrons and 76% of the atoms' spin on one Co, it has 3 O at 1.75 Å, where Sb had 3 O at 1.95 Å, and lies 0.8 Å off the site. At a charge of −1, with three unpaired electrons and 89% of the atoms' spin on one Co, it has 3 O at 1.80 to 1.85 Å, where Sb had 3 O at 1.95 Å, and lies 0.6 Å off the site.", "HSE06 often makes so wide a gap too narrow, by a few tenths of an eV or, in the widest, by over 2 eV, so levels may lie further from one edge or both than is given, and one just inside the true gap may be missed."]}, "run_times": {"this_property": ["Our DFT code, r²SCAN single point (12 atoms, 64 k-points): 6 s on 4 vCPUs (AMD EPYC).", "Our DFT code, HSE06 single point with band energies (12 atoms, 64 k-points, bands at 4 k-points): 79 s on 16 vCPUs (Intel Xeon).", "Our DFT code, r²SCAN single point with band energies (12 atoms, 108 k-points, bands at 4 k-points): 10 s on 4 vCPUs (Intel Xeon).", "Our DFT code, r²SCAN DFPT Γ-point phonons, permittivity and Born charges with their ground state (12 atoms, 64 k-points, further k-points of its own for the field's response): 96 s on 4 vCPUs (Intel Xeon Platinum 8175M).", "Our DFT code, r²SCAN DFPT Γ-point phonons with their ground state (12 atoms, 196 k-points): 26 s on 16 vCPUs (Intel Xeon).", "pydefect, finite-size charge corrections, 31 runs: 2 to 3 s each on 4 vCPUs, summing to 69 s.", "Its runs, timed or not, include those on the perfect crystal, and the semilocal search for the defect's structures."]}}